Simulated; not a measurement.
{"formula": "C13H16ClN5O3PtS", "space_group": "P-1", "property": "relaxed structure and formation energy", "method": {"name": "r²SCAN+rVV10", "program": "dft", "known_error": "On molecular and organic crystals with hydrogen in our tests, none with a Hubbard U, it put 14 formation energies 0.1 eV per atom below their measured enthalpies, and made volumes 5% too small, on average. Its competing phases and elements may have used any of our builds. Put on one zero, their energies agreed within 0.13 meV per atom in nine of ten, but about one magnetic run in fifty ended in another state."}, "notes": ["The values with spin–orbit coupling rest on a further run, with no atom moved. All the others leave it out.", "The hull is built from a list of measured and predicted phases of these elements, in the same method. Most of those were relaxed by a learned potential and then loosely by DFT, which in a few left the potential's cell as it was.", "In our tests the cohesive energies of 22 transition metals missed by 0.4 eV per atom on average, and a compound carries its elements' errors in proportion.", "The formation energy leaves out zero-point energy, which matters with so much hydrogen, and in our tests those of compounds rich in N–H bonds lay 0.06 to 0.19 eV per atom below their measured enthalpies.", "The cohesive energy is relative to free atoms, and not to free molecules.", "An organic compound can lie far above the hull and still keep, since its bonds change only over high barriers.", "The groups are judged by their atoms' distances, and leave out bonds to metals.", "A label such as C1 counts that element's sites, in the structure's order.", "The formation energy is relative to fcc Pt, graphite, O₂ molecules, N₂ molecules, H₂ molecules, orthorhombic S₈ and Cl₂ molecules.", "Our list of phases has no other structure of this formula, so none was compared.", "In a crystal of molecules, the gap in r²SCAN+rVV10 was typically 35 to 45% narrower than by G₀W₀ in our tests.", "With spin–orbit coupling a gap in r²SCAN+rVV10 is usually too narrow, so it needn't be nearer the real one than the gap without."], "caution": "Some of these results are doubtful; see the notes after them.", "values": {"formation_energy_eV_per_atom": -0.147, "energy_above_hull_meV_per_atom": 323, "cohesive_energy_eV_per_atom": 4.66, "band_gap_eV": 3.43, "gap_is_direct": false, "least_direct_gap_eV": 3.45, "density_g_per_cm3": 2.24, "volume_Å3_per_atom": 10.25, "magnetic_order": "none", "formation_energy_with_spin_orbit_eV_per_atom": -0.146, "band_gap_with_spin_orbit_eV": 3.28, "least_direct_gap_with_spin_orbit_eV": 3.29, "covalent_groups_of_non_metals_per_formula_unit": {"C11H8N2S": 1, "C2H8N2": 1, "NO3": 1}, "dimensions_of_bonding": 0, "is_polar": false, "nearest_neighbours_Å": {"N–H": 1.02, "C–H": 1.08, "O–N": 1.24, "C–N": 1.33, "C–C": 1.35, "C–S": 1.71, "Pt–N": 2.02, "Pt–Cl": 2.31}, "neighbours": {"Pt": "3 N (1 at 2.02 and 2 at 2.03 Å) and 1 Cl at 2.31 Å [PtN₃Cl square, angles 84 to 93°]", "C1 and C4": "1 H at 1.08 Å, 1 C at 1.35 to 1.37 Å and 1 N at 1.38 Å (C–C–N 106 to 111°)", "C2": "2 N at 1.33 and 1.36 Å (111° apart) and 1 S at 1.71 Å", "C3": "2 C at 1.37 and 1.46 Å and 1 N at 1.39 Å", "C5, C10, C11, C12 and C13": "1 H at 1.08 to 1.09 Å and 2 C at 1.39 to 1.40 Å (C–C–C 120°)", "C6 and C9": "2 H at 1.09 Å (109 to 110° apart), 1 N at 1.49 Å and 1 C at 1.51 Å (N–C–C 108 to 109°)", "C7": "3 C (2 at 1.40 and 1 at 1.46 Å)", "C8": "1 H at 1.08 Å, 1 C at 1.35 Å and 1 S at 1.74 Å (C–C–S 113°)", "O1, O2 and O3": "1 N at 1.24 to 1.26 Å", "N1": "2 C at 1.33 and 1.39 Å (106° apart) and 1 Pt at 2.02 Å", "N2": "3 C (1 at 1.36 and 2 at 1.38 Å)", "N3 and N5": "2 H at 1.02 to 1.03 Å (108° apart), 1 C at 1.49 Å and 1 Pt at 2.03 Å (C–N–Pt 108 to 110°)", "N4": "3 O (1 at 1.24 and 2 at 1.26 Å)", "H1": "1 N at 1.03 Å, facing 1 O at 1.80 Å (N–H···O 170°)", "H2 and H12": "1 N at 1.02 Å, facing 1 Cl at 2.42 to 2.43 Å (N–H···Cl 142 to 147°)", "H3, H4, H5, H6, H7, H8, H9, H11, H13, H14, H15 and H16": "1 C at 1.08 to 1.09 Å", "H10": "1 N at 1.03 Å, facing 1 O at 2.03 Å (N–H···O 164°)", "S": "2 C at 1.71 and 1.74 Å (89° apart)", "Cl": "1 Pt at 2.31 Å"}, "lowest_mixture_of_other_formulas": [{"formula": "NH4CH2O2N", "space_group": "Ibam", "share_of_atoms": 0.412, "formation_energy_eV_per_atom": -0.731, "structure_is_from": "the Materials Project"}, {"formula": "C", "share_of_atoms": 0.287}, {"formula": "NH4Cl", "space_group": "P-43m", "share_of_atoms": 0.15, "formation_energy_eV_per_atom": -0.706, "structure_is_from": "the Materials Project"}, {"formula": "NH3", "space_group": "P2_13", "share_of_atoms": 0.1, "formation_energy_eV_per_atom": -0.365, "structure_is_from": "the Materials Project"}, {"formula": "PtS", "space_group": "P4_2/mmc", "share_of_atoms": 0.05, "formation_energy_eV_per_atom": -0.518, "structure_is_from": "the Materials Project"}], "energy_above_that_mixture_meV_per_atom": 323}, "structure": {"cell": {"a": 6.74, "b": 9.694, "c": 12.584, "alpha": 92.15, "beta": 91.97, "gamma": 92.23}, "sites": [["Pt", "2i", 0.0417, 0.2932, 0.1141], ["C", "2i", 0.0864, 0.251, 0.447], ["C", "2i", 0.115, 0.8191, 0.6886], ["C", "2i", 0.1433, 0.3138, 0.3562], ["C", "2i", 0.2051, 0.9261, 0.5361], ["C", "2i", 0.2825, 0.5323, 0.2872], ["C", "2i", 0.2853, 0.2566, 0.9302], ["C", "2i", 0.3095, 0.4123, 0.3436], ["C", "2i", 0.3394, 0.9837, 0.6083], ["C", "2i", 0.343, 0.1482, 0.0069], ["C", "2i", 0.3456, 0.5174, 0.6221], ["C", "2i", 0.3726, 0.3992, 0.6794], ["C", "2i", 0.4408, 0.6259, 0.2763], ["C", "2i", 0.4965, 0.3887, 0.3894], ["O", "2i", 0.0367, 0.8272, 0.2807], ["O", "2i", 0.1907, 0.894, 0.141], ["O", "2i", 0.2474, 1.0032, 0.2929], ["N", "2i", 0.0144, 0.2699, 0.2717], ["N", "2i", 0.0778, 0.8324, 0.5825], ["N", "2i", 0.084, 0.3035, 0.9555], ["N", "2i", 0.1565, 0.9073, 0.2387], ["N", "2i", 0.3091, 0.2034, 0.1164], ["H", "2i", -0.0234, 0.2406, 0.9156], ["H", "2i", 0.0713, 0.4019, 0.9302], ["H", "2i", 0.1445, 0.2601, 0.5277], ["H", "2i", 0.1367, 0.5528, 0.2537], ["H", "2i", 0.1897, 0.945, 0.4519], ["H", "2i", 0.2006, 0.5369, 0.5868], ["H", "2i", 0.2499, 0.0539, 0.9944], ["H", "2i", 0.2478, 0.328, 0.6911], ["H", "2i", 0.2836, 0.2154, 0.8483], ["H", "2i", 0.3097, 0.1257, 0.1696], ["H", "2i", 0.3887, 0.346, 0.9383], ["H", "2i", 0.422, 0.2733, 0.1392], ["H", "2i", 0.4181, 0.7176, 0.2314], ["H", "2i", 0.4569, 0.0589, 0.5949], ["H", "2i", 0.499, 0.1242, -0.0011], ["H", "2i", 0.4832, 0.704, 0.5664], ["S", "2i", 0.3127, 0.9227, 0.7355], ["Cl", "2i", 0.2677, 0.6135, 0.9051]], "relaxed_in": "r²SCAN+rVV10", "before_relaxation": {"source": "a measured one from the Crystallography Open Database", "space_group": "P-1", "cell": {"a": 6.872, "b": 9.96, "c": 12.782, "alpha": 91.72, "beta": 92.14, "gamma": 94.31}, "sites": [["Pt", "2i", 0.0513, 0.2886, 0.117], ["C", "2i", 0.0814, 0.2482, 0.4449], ["C", "2i", 0.111, 0.8255, 0.6896], ["C", "2i", 0.1421, 0.3087, 0.3566], ["C", "2i", 0.2107, 0.9305, 0.5406], ["C", "2i", 0.2855, 0.5273, 0.2945], ["C", "2i", 0.294, 0.2631, 0.9378], ["C", "2i", 0.3113, 0.408, 0.3452], ["C", "2i", 0.3393, 0.9873, 0.6122], ["C", "2i", 0.3444, 0.155, 0.0108], ["C", "2i", 0.3496, 0.5224, 0.6256], ["C", "2i", 0.3757, 0.4051, 0.6754], ["C", "2i", 0.4442, 0.6204, 0.2854], ["C", "2i", 0.4927, 0.3836, 0.3866], ["O", "2i", 0.0363, 0.8183, 0.2801], ["O", "2i", 0.1696, 0.8982, 0.144], ["O", "2i", 0.2435, 0.9921, 0.292], ["N", "2i", 0.0199, 0.2627, 0.2715], ["N", "2i", 0.0799, 0.837, 0.5857], ["N", "2i", 0.0962, 0.3028, 0.9618], ["N", "2i", 0.1489, 0.902, 0.2393], ["N", "2i", 0.3091, 0.2016, 0.1199], ["H", "2i", 0.0055, 0.2487, 0.9251], ["H", "2i", 0.0839, 0.388, 0.9426], ["H", "2i", 0.1372, 0.2615, 0.5122], ["H", "2i", 0.1631, 0.5447, 0.267], ["H", "2i", 0.2083, 0.9504, 0.47], ["H", "2i", 0.2259, 0.5396, 0.5998], ["H", "2i", 0.2641, 0.0725, 0.9931], ["H", "2i", 0.2701, 0.3424, 0.6825], ["H", "2i", 0.2956, 0.2299, 0.8658], ["H", "2i", 0.3037, 0.1314, 0.1627], ["H", "2i", 0.3887, 0.3402, 0.9472], ["H", "2i", 0.4065, 0.2616, 0.1436], ["H", "2i", 0.4275, 0.7008, 0.2523], ["H", "2i", 0.4375, 0.0521, 0.5965], ["H", "2i", 0.4803, 0.1369, 0.0048], ["H", "2i", 0.4901, 0.6949, 0.5777], ["S", "2i", 0.3066, 0.929, 0.7382], ["Cl", "2i", 0.2444, 0.6177, 0.9001]]}}, "measured": ["Measured at an unlisted temperature: a = 6.872 Å, b = 9.960 Å, c = 12.782 Å, α = 91.72°, β = 92.14° and γ = 94.31° (Arvanitis et al., Acta Crystallographica C, 1996; COD 2004543). The relaxed volume is 5.8% smaller. In the measured cell, the relaxed fractional coordinates put every atom but H within 0.18 Å of its measured place, and every H within 0.33 Å. A measured place of H is often rough, above all where it was found with X-rays, which hardly see H and put it too near the atom that it is bonded to."], "notes_on_the_results": {"notes": ["DFT reaches this structure both by itself and after a learned potential has taken the relaxation's first steps. No distortion of lower symmetry was looked for, except any that an order of spins or orbitals brings, so the crystal may be unstable against one.", "Its volume ends 6% smaller than in the measured structure from which it began. The calculation leaves out thermal and zero-point expansion.", "The strongest bonds, judged by their lengths, form separate PtC₁₃N₄H₁₆SCl and NO₃ groups, and the shortest contact between those is O–H at 1.80 Å. Between atoms other than H it is O–N at 2.82 Å.", "No moments survive from a start with parallel spins.", "The band gap is indirect, from the zone-boundary point k = (−0.5, 0.5, 0.5) to the zone-boundary point k = (0.5, −0.5, 0). At their nearest, the two edges' k-points lie 0.25 Å⁻¹ apart. The least direct gap lies at the zone-boundary point k = (0.5, −0.5, 0). Here k is in the reciprocal axes of the conventional cell.", "Its band edges weren't searched for again with spin–orbit coupling, so its gap with that may be too wide."]}, "run_times": {"relaxation_and_ground_state": ["The learned potential PET-MAD, first guess at the structure, which DFT may not use (80 atoms): 73 s on 4 vCPUs (AMD EPYC).", "r²SCAN+rVV10 single point, 3 runs (80 atoms): from 20 s (8 k-points) to 43 s (12 k-points, spin-polarised) on 16 vCPUs (Intel Xeon), summing to 85 s.", "r²SCAN+rVV10 relaxation, 5 runs (80 atoms): from 17 s (12 k-points, 2 steps) to 73 s (12 k-points, 16 steps) on 16 vCPUs (Intel Xeon), summing to 3.8 min.", "r²SCAN+rVV10 single point with band energies, 2 runs (80 atoms, 12 k-points): 44 s (bands at 83 k-points) and 1.7 min (bands at 81 k-points) on 16 vCPUs (Intel Xeon).", "r²SCAN+rVV10+SOC single point with band energies (80 atoms, 8 k-points, bands at 12 k-points): 47 s on 16 vCPUs (Intel Xeon).", "Together these used 2.3 vCPU-hours."]}}